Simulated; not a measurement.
{"formula": "GeBSe4", "space_group": "I4_1/a", "property": "one free layer's structure and bands, and the energy to peel it off the crystal", "method": {"name": "r²SCAN+rVV10", "program": "dft", "known_error": "In our tests its exfoliation energies lay within the wide scatter of measurements for three crystals and 35% under the one measurement for a fourth, and of gapless layers only graphene has been compared, whose work function it put 0.3 eV too low."}, "notes": ["The layer's values leave out spin–orbit coupling.", "The shortest contact between the crystal's layers is Se–Se.", "The layer was relaxed with about 14 Å of vacuum between its images, keeping its symmetry, and wasn't tested for distortions or unstable vibrations. Its cell is converged to about 0.3% by its stress, with any steps made between relaxations in fixed cells.", "The space group and the ground state are the bulk crystal's, as are the sizes of the errors in the later notes, though their warnings about the method hold for the layer too."], "values": {"exfoliation_energy_meV_per_Å2": 18.2, "exfoliation_energy_meV_per_atom": 71, "layer_band_gap_eV": 0.0, "layer_states_at_fermi_level_per_eV_per_atom": 0.45, "layer_work_function_eV": 5.16, "layer_magnetic_order": "none", "layer_thickness_between_outermost_nuclei_Å": 2.81, "layer_strain_when_freed_percent": -0.3, "layer_spacing_in_the_crystal_Å": 5.79, "shortest_contact_between_layers_Å": 3.7}, "structure": {"free_layer": {"layer_group_in_its_standard_setting": "p-42m", "cell": {"a": 4.821, "b": 4.821, "gamma": 90.0}, "columns": ["element", "x", "y", "height_Å"], "atoms": [["Ge", 0.5, 0.5, 0.0], ["B", 0.0, 0.0, 0.0], ["Se", 0.2235, 0.2235, -1.407], ["Se", 0.7765, 0.7765, -1.407], ["Se", 0.2235, 0.7765, 1.407], ["Se", 0.7765, 0.2235, 1.407]], "relaxed_in": "r²SCAN+rVV10"}, "bulk_crystal": {"origin_choice": 2, "cell": {"a": 4.836, "c": 23.168}, "sites": [["Ge", "4a", 0, 0.25, 0.125], ["B", "4b", 0, 0.25, 0.625], ["Se", "16f", 0.2226, 0.0251, 0.6857]], "relaxed_in": "r²SCAN+rVV10", "starting_structure": "a calculated one from the Alexandria database"}}, "ground_state": {"method": "r²SCAN+rVV10", "program": "dft", "energy_above_hull_meV_per_atom": 77, "magnetic_order": "none"}, "notes_on_the_results": {"notes": ["The remaining notes are on the crystal's structure and ground state.", "The crystal's relaxation began in space group P-1 with 12 atoms in the primitive cell, and ended within 0.03 Å of the higher symmetry of space group I4_1/a."]}, "run_times": {"this_property": ["r²SCAN+rVV10 single point, 3 runs (12 atoms, 864 k-points): 41 to 58 s each on 16 vCPUs (AMD EPYC), summing to 2.5 min.", "r²SCAN+rVV10 single point, 2 runs (6 atoms, 144 k-points, cell with vacuum): 16 to 49 s each on 4 vCPUs (AMD EPYC).", "r²SCAN+rVV10 relaxation in a fixed cell, 3 runs (6 atoms, 144 k-points, cell with vacuum): from 7 s to 10 s (both of those: 4 steps) on 16 vCPUs (AMD EPYC), summing to 27 s.", "r²SCAN+rVV10 single point with band energies (6 atoms, 144 k-points, bands at 70 k-points, cell with vacuum): 14 s on 16 vCPUs (AMD EPYC).", "Together these used 55 vCPU-minutes."]}}